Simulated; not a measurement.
{"formula": "CaCr2As2", "space_group": "I4/mmm", "property": "magnetic ground state among collinear orders", "method": {"name": "r²SCAN", "program": "dft", "known_error": "On metals of V to Ni other than oxides and halides in our tests, it told rightly whether a magnet has a net moment or is an antiferromagnet in 82 of 96, made strong magnets' net moments 14% too large on average, and gave moments to 13 of 22 that have no magnetic order. Its competing phases and elements may have used any of our builds. Put on one zero, their energies agreed within 0.13 meV per atom in nine of ten, but about one magnetic run in fifty ended in another state."}, "notes": ["The moments are spins alone, and a site's is that within a sphere whose radius is about 0.4 of its atom's shortest bond.", "r²SCAN puts the magnetic metals Cr, Fe and Co too low in energy beside many of their compounds, so one that has been made can seem unstable, most of all where that element is among its competing phases.", "Plain r²SCAN's moments in the antiferromagnetic metals that we tested were about right where the measured ones are large, but 1 to 2 μB too high where those are about 2 μB or less. Plain r²SCAN also gives moments, small or large, to many metals that have no magnetic order.", "r²SCAN's large moments on Cr made several metals' volumes over 5% too large in our tests."], "caution": "Some of these results are doubtful; see the notes after them.", "structure": {"cell": {"a": 4.016, "c": 12.034}, "sites": [["Ca", "2a", 0, 0, 0], ["Cr", "4d", 0, 0.5, 0.25], ["As", "4e", 0, 0, 0.3748]], "relaxed_in": "r²SCAN", "starting_structure": "a calculated one from the Open Quantum Materials Database"}, "values": {"magnetic_order": "antiferromagnetic", "kind_of_order_is_decided_in_this_method": true, "net_moment_μB_per_formula_unit": 0.0, "site_moments_μB": {"Cr": [3.08, -3.08]}, "list_of_orders": [{"order": "the ground state's order (spins opposed in all of the Cr–Cr pairs at 2.84 Å and none at 6.02 Å)", "energy_meV_per_magnetic_atom": -302}, {"order": "spins opposed in all of the Cr–Cr pairs at 2.84 Å and all at 6.02 Å", "energy_meV_per_magnetic_atom": -262}, {"order": "spins opposed in half of the Cr–Cr pairs at 2.84 Å and none at 6.02 Å", "energy_meV_per_magnetic_atom": -50}, {"order": "spins opposed in half of the Cr–Cr pairs at 2.84 Å and all at 6.02 Å", "energy_meV_per_magnetic_atom": -6.6}, {"order": "parallel spins", "energy_meV_per_magnetic_atom": 0}]}, "ground_state": {"method": "r²SCAN", "program": "dft", "energy_above_hull_meV_per_atom": 36}, "notes_on_the_results": {"notes": ["By their coarse meshes of k-points, the list's energies can be several meV off.", "Spins are opposed in all of the Cr–Cr pairs at 2.84 Å and in none at 4.02 Å. The spins form alternating (100) layers, 2.0 Å apart.", "This is the lowest state found from 23 collinear starts. The list's distances and energies, per Cr, are from rougher runs with fewer k-points, on one structure close to the final one. With the two compared states relaxed and with the full k-points, this state lies 255 meV per Cr below parallel spins. The list leaves out further states, from +19.2 up."]}}